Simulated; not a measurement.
{"formula": "YNi4Pt", "space_group": "F-43m", "property": "magnetic ordering temperature, exchange couplings and magnons", "method": {"name": "r²SCAN linear response, with a classical Monte Carlo", "program": "The DFT code and UppASD 6.0.2"}, "notes": ["The spins are turned slightly, with all the electrons free to relax, and the energy is mapped on E = −Σ J e·e over pairs of unit vectors, so a positive J favours parallel spins.", "The Curie–Weiss temperature is much rougher than an ordering temperature, and can have the wrong sign where couplings compete.", "A coupling's neighbours are the number of such pairs that an atom of its first site has, on average.", "The values leave out spin–orbit coupling.", "The remaining notes are on the crystal's structure and ground state.", "r²SCAN can give a metal moments that are too large, or that the real one lacks, and can choose the wrong order."], "caution": "Some of these results are doubtful; see the notes after them.", "values": {"curie_temperature_K": 259, "mean_field_temperature_K": 382, "curie_weiss_temperature_K": 382, "model_keeps_the_order": true, "magnon_bandwidth_meV": 586, "mean_spins_with_what_they_induce_μB": {"Ni": 0.5}, "chief_couplings": [{"pair": "Ni–Ni", "distance_Å": 2.39, "neighbours": 3, "J_meV": 20.8}, {"pair": "Ni–Ni", "distance_Å": 2.47, "neighbours": 3, "J_meV": 6.3}, {"pair": "Ni–Ni", "distance_Å": 4.21, "neighbours": 12, "J_meV": 0.7}, {"pair": "Ni–Ni", "distance_Å": 4.86, "neighbours": 6, "J_meV": -2.8}, {"pair": "Ni–Ni", "distance_Å": 4.86, "neighbours": 6, "J_meV": 0.1}, {"pair": "Ni–Ni", "distance_Å": 5.41, "neighbours": 6, "J_meV": 1.4}, {"pair": "Ni–Ni", "distance_Å": 6.4, "neighbours": 12, "J_meV": 1.0}]}, "structure": {"cell": {"a": 6.874}, "sites": [["Y", "4a", 0, 0, 0], ["Ni", "16e", 0.6228, 0.6228, 0.6228], ["Pt", "4c", 0.25, 0.25, 0.25]], "relaxed_in": "r²SCAN", "starting_structure": "a calculated one from the Alexandria database"}, "ground_state": {"method": "r²SCAN", "program": "dft", "energy_above_hull_meV_per_atom": 99, "magnetic_order": "ferromagnetic"}, "notes_on_the_results": {"notes": ["In this calculation it is a metal. The moments on Y (0.14 μB) and Pt (0.13 μB) count as induced, and not as spins. Induced moments are by Hirshfeld's partitioning.", "All of one atom's couplings add up to: Ni +98.7 meV. The model fades them out between 12 and 24 Å, and each sum is of the faded ones, though the chief couplings are given whole.", "In the model this order is stable against every small turn, so no spiral, canting or other order lies lower.", "Moments this small change their size as they turn, which the model leaves out, so the temperatures may be wrong by a factor of two or more.", "The magnons are from linear spin-wave theory without anisotropy, and the stiffness D of ħω = Dq² is 324 meV Å². That is an exchange stiffness A of 3.2 pJ/m. But the long waves depend too much on distant couplings for that to be given as a value. The higher magnons would be broadened by the electrons' spin flips. The model holds these small moments at a fixed size, so its magnons may be far off.", "The response is on a k-mesh of 1,000 points, with a smearing of 0.1 eV.", "A metal's distant couplings converge slowly. In our test on 142 metals of up to 16 atoms, by the force theorem, a k-mesh 1.5 times as fine, with the couplings faded out by 36 Å, changed the mean-field temperature by a median 1%. It changed those stiffnesses and magnon speeds that we would give as values by a median 3%, and one in ten by over 14%, and it reversed the order's stability against small turns in 9 of the metals.", "The remaining notes are on the crystal's structure and ground state.", "The crystal lies 99 meV per atom above another structure of this formula, one built by analogy with a form of LaNi₄Pt, in space group Cmmm."]}, "run_times": {"this_property": ["r²SCAN single point (6 atoms, 6×6×6 k-mesh, spin-polarised, light settings): 7 s on 4 vCPUs (Intel Xeon).", "r²SCAN single point with exchange couplings (6 atoms, 10×10×10 k-mesh, spin-polarised): 7.4 min on 8 vCPUs (Intel Xeon).", "UppASD, classical Heisenberg Monte Carlo temperature scan with the model's ground state and spin waves (4 spins and 5,720 couplings per cell, supercells of some thousands of spins): 9.2 min on 4 vCPUs (AMD EPYC).", "Together these used 97 vCPU-minutes."]}}